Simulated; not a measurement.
{"formula": "Ni6PtSb", "space_group": "Fm-3m", "property": "magnetic ground state among collinear orders", "method": {"name": "r²SCAN", "program": "dft", "known_error": "On metals of V to Ni other than oxides and halides in our tests, it told rightly whether a magnet has a net moment or is an antiferromagnet in 82 of 96, made strong magnets' net moments 14% too large on average, and gave moments to 13 of 22 that have no magnetic order. Its competing phases and elements may have used any of our builds. Put on one zero, their energies agreed within 0.13 meV per atom in nine of ten, but about one magnetic run in fifty ended in another state."}, "notes": ["The moments are spins alone, and a site's is that within a sphere whose radius is about 0.4 of its atom's shortest bond.", "The values with spin–orbit coupling rest on a further run, with no atom moved and the spins started along c. All the others leave it out.", "Moments that are too large can reverse the polarisation's sign, as they do in iron.", "In our tests r²SCAN made most magnetic metals' net moments too large, a few by over half. A weak moment can be several times too large, and even a large one may not be real."], "caution": "Some of these results are doubtful; see the notes after them.", "values": {"magnetic_order": "ferromagnetic", "kind_of_order_is_decided_in_this_method": true, "net_moment_μB_per_formula_unit": 3.62, "magnetisation_T": 0.43, "site_moments_μB": {"Ni": 0.61, "Pt": 0.27}, "spin_polarisation_at_fermi_level_percent": -52, "with_spin_orbit": {"sizes_of_spin_moments_μB": {"Ni": 0.63, "Pt": 0.28}, "net_spin_moment_μB_per_formula_unit": 3.78}, "without_it_on_the_same_k_points": {"sizes_of_spin_moments_μB": {"Ni": 0.66, "Pt": 0.3}, "net_spin_moment_μB_per_formula_unit": 3.93}, "list_of_orders": [{"order": "parallel spins", "energy_meV_per_magnetic_atom": 0}, {"order": "spins opposed in half of the Ni–Ni pairs at 2.59 Å and all of the bridged Ni–Ni pairs at 3.66 Å (0.3 μB on Ni and 0.1 μB on Pt)", "energy_meV_per_magnetic_atom": 19.8}, {"order": "spins opposed in 1/4 of the Ni–Ni pairs at 2.59 Å and half of the bridged Ni–Ni pairs at 3.66 Å (0.4 μB on Ni and 0.1 μB on Pt)", "energy_meV_per_magnetic_atom": 21}]}, "structure": {"cell": {"a": 7.323}, "sites": [["Ni", "24d", 0, 0.25, 0.25], ["Pt", "4a", 0, 0, 0], ["Sb", "4b", 0.5, 0.5, 0.5]], "relaxed_in": "r²SCAN", "starting_structure": "a calculated one, made by putting other elements into a structure from the Materials Project or the Crystallography Open Database and relaxing it with the learned potential PET-OMat"}, "ground_state": {"method": "r²SCAN", "program": "dft", "energy_above_hull_meV_per_atom": 44}, "notes_on_the_results": {"notes": ["By their coarse meshes of k-points, the list's energies can be several meV off.", "The polarisation is averaged over about 0.1 eV, and is negative since it favours the minority spin.", "This is the lowest state found from 11 collinear starts. The list's distances and energies, per Ni, are from rougher runs with fewer k-points, on the structure relaxed from parallel spins. The list leaves out further states, from +25 up."]}}